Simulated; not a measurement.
{"formula": "ZrTaGa", "space_group": "Ima2", "property": "optical response and colour of a metal", "method": {"name": "r²SCAN", "program": "dft", "known_error": "In our tests on 21 metals, its reflectance near 633 nm missed the measured one by 4 percentage points in the median, but by 19 to 28 in copper, TiN and AuAl₂, and in an earlier test by 38 in VN."}, "notes": ["The spectrum is that of independent particles, without local fields or spin–orbit coupling. The free electrons' damping isn't calculated, but taken as 0.1 eV. The transitions between bands are smeared by 0.1 eV, and their lifetimes, which would smooth peaks and dips, are left out.", "A reflectance is a flat surface's at normal incidence, and the colour is that of its mirror reflection in daylight. They and ε are means over polarisations. The film is free-standing and has that mean ε, and the sunlight is AM1.5G. The sphere is far smaller than the wavelength, and a value for a range is a mean over photon energy.", "The lowest plasmon is taken as the first energy at which ε₁ rises through zero with an ε₂ under 2, or under 5 if that zero is sharp. The strongest peak of energy loss can lie far higher. Over 8 eV ε₁ often grazes zero, so the plasmon can be many eV wide, and another zero could have counted. Its energy hasn't been tested against measurement."], "structure": {"cell": {"a": 5.218, "b": 6.495, "c": 6.506}, "sites": [["Zr", "4b", 0.25, 0.1519, 0], ["Ta", "4b", 0.25, 0.6566, 0.1902], ["Ga", "4a", 0, 0, 0.3525]], "relaxed_in": "r²SCAN", "starting_structure": "a calculated one from the Open Quantum Materials Database"}, "values": {"unscreened_plasma_energy_of_free_electrons_eV": 3.13, "least_unscreened_plasma_energy_over_polarisations_eV": 2.69, "polarisation_of_plasmon_and_onset": "along a", "lowest_plasmon_eV": 17.73, "interband_onset_eV": null, "reflectance_percent": {"450 nm": 52, "550 nm": 51, "633 nm": 52, "650 nm": 53}, "permittivity_at_633_nm": {"ε1": 2.9, "ε2": 20}, "interband_ε2": {"0.5 eV": 49, "0.75 eV": 41, "1 eV": 37, "1.25 eV": 29, "1.5 eV": 23, "2 eV": 20, "3 eV": 15, "5 eV": 9.9}, "colour_CIELAB": {"L*": 77, "a*": 0, "b*": 0, "C*": 0}, "sunlight_absorbed_by_an_opaque_piece_percent": 44, "daylight_through_a_10_nm_film_percent": 23, "width_of_hyperbolic_range_eV": 0.0, "absorption_of_a_small_sphere_in_water_um2_per_um3": {"400 to 700 nm": 14, "700 to 1350 nm": 4.8}, "mean_interband_ε2_from_800_to_2500_nm": 35}, "ground_state": {"method": "r²SCAN", "program": "dft", "energy_above_hull_meV_per_atom": 88, "magnetic_order": "none"}, "notes_on_the_results": {"notes": ["The free electrons' plasma energy is 3.13 eV (3.8 along a, 2.7 along b and 2.8 along c). The plasmon is given for light polarised along a, where the crystal conducts best. That polarisation's ε₁ first rises through zero at 2.51 eV, but with an ε₂ of 13 that is too damped to count as a plasmon. The lowest zero that is sharp, or has little loss, is the plasmon at 17.73 eV.", "For light polarised along a, the ε₂ of the transitions between bands is already over 1 at 0.3 eV, the lowest energy that is looked at, so no onset is given. A clear window, in which it stays under 1 just above the plasmon, is looked for only where the plasmon lies under 5 eV.", "At 633 nm, by axis, ε is −2.4 + 16i along a, 5.4 + 22i along b and 5.8 + 22i along c.", "The absorption of a small sphere of it in water has no strong, clear peak between 0.5 and 5 eV, but rises to 41 μm² per μm³ by 5 eV. The sphere's plasmon needs ε₁ near −3.5 and a small ε₂.", "From 0.51 eV to 2.50 eV, ε₁ is negative for one polarisation and positive for another, and that is the widest of several such stretches. But to count as hyperbolic it has to be larger in size than ε₂ in both, and no such range is 0.05 eV wide. Within that stretch it comes nearest at 0.99 eV, where ε is −20 + 49i along a, 11 + 31i along b and 14 + 33i along c."]}, "run_times": {"this_property": ["r²SCAN single point with independent-particle optics (6 atoms, 640 k-points, 320-point k-mesh for the optics, 92 bands, k·p interpolation between the k-points): 79 s on 4 vCPUs (Intel Xeon)."]}}